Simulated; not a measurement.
{"formula": "MgGeO3", "space_group": "R-3", "property": "point defect", "of": {"defect": "interstitial Mg"}, "method": {"name": "r²SCAN supercell at one k-point, searched from several starting structures in PBEsol, corrected for its size, and set against HSE06's band edges", "program": "VASP 6.6.1, with our DFT code for the band edges and the permittivity, and pydefect 0.10.1 for the correction", "known_error": "This sort of defect wasn't checked systematically, but donors' levels deeper than 0.1 eV were 0.4 eV from measured ones on average, and anion vacancies' 0.6 eV; formation energies were 0.5 eV off for Schottky and Frenkel pairs, nearly all in halides, and a like calculation of neutral oxygen vacancies was 0.8 eV off."}, "notes": ["Charges from +2 to 0 were calculated, in a supercell of 80 atoms whose images lie 9.9 Å apart. There, at one mean-value k-point, away from Γ, VASP relaxed seven defect structures with PBEsol, and then, with r²SCAN, the best at each charge that the defect held. A relaxation stops, often at its first step in the second functional, once it is predicted to gain under 4 meV more in the first or 8 meV in the second, and that gain is counted. One that runs out of steps may have up to 50 meV left. The size correction (after Kumagai and Oba) uses a static permittivity of 10.2.", "Only its likeliest places were calculated, so a lower one may have been missed. Only the nearest neighbours are listed, so longer bonds may be left out. HSE06 often makes so wide a gap too narrow, by a few tenths of an eV or, in the widest, by over 2 eV, so levels may lie further from one edge or both than is given, and one just inside the true gap may be missed. The edges' error also passes into the formation energies of charged states, and of those with a shallow or localised carrier.", "The remaining notes are on the crystal's structure and ground state.", "The measured crystal that matches it was made under high pressure, and may be only metastable at normal pressure.", "A real form can lie above another if it is made at high pressure or temperature. DFT can also misrank two forms, as r²SCAN puts rutile above anatase, and hcp Co above bcc.", "The gap in r²SCAN is typically 20 to 30% too narrow, by our tests."], "caution": "Some of these results are doubtful; see the notes after them.", "structure": {"cell": {"a": 4.943, "c": 13.749}, "sites": [["Mg", "6c", 0, 0, 0.1415], ["Ge", "6c", 0, 0, 0.3463], ["O", "18f", 0.0175, 0.3759, 0.9227]], "relaxed_in": "r²SCAN", "starting_structure": "a measured one from the Crystallography Open Database"}, "values": {"host_band_gap_eV": 5.94, "stable_charges": null, "transition_levels": [{"charges": "+2/+1", "above_valence_band_eV": null, "below_conduction_band_eV": null}, {"charges": "+1/0", "above_valence_band_eV": null, "below_conduction_band_eV": null}], "formation_energy_with_fermi_level_at_valence_band_top_eV": {"+2": -3.89, "+1": null, "0": 6.43}, "formation_energy_with_fermi_level_in_mid_gap_eV": 2.04, "growth_for_these_energies": {"favours_the_defect": "most", "chemical_potentials_from_elements_at_0_K_eV": {"Mg": -3.53}, "in_equilibrium_with": ["elemental Ge", "solid GeO₂ from the Materials Project", "solid Mg₂GeO₄ from the Materials Project"]}, "opposite_growth": {"chemical_potentials_from_elements_at_0_K_eV": {"Mg": -5.16}, "in_equilibrium_with": ["O₂ gas at 1000 K and 1 bar", "solid GeO₂ from the Materials Project", "solid Mg₂GeO₄ from the Materials Project"], "adds_to_formation_energy_eV": 1.63}, "unpaired_electrons": {"+2": 0, "+1": 1, "0": 0}}, "ground_state": {"method": "r²SCAN", "program": "our DFT code", "energy_above_hull_meV_per_atom": 9, "magnetic_order": "none"}, "notes_on_the_results": {"notes": ["Aligned by the mean electrostatic potential, HSE06's valence-band top lies 0.83 eV below r²SCAN's, and its conduction-band bottom 0.27 eV above r²SCAN's, whose gap is 4.84 eV with the supercell's settings. Unless it is said below, a deep level stays put while those edges move, so its depth changes by that edge's shift.", "The charges' crossing (+2/0) lies 5.16 eV above the valence-band top.", "At a charge of +2, it has 6 O at 2.00 Å and 2 Ge at 2.41 Å. At a charge of 0, it has 6 O at 2.05 to 2.14 Å and 1 Ge at 2.31 Å. At a charge of +1 the defect has the localised electron. 39% of its orbital is on one Ge, with 54% in all on six O nearby. The Ge's 6 bonds to O, of 1.85 to 1.96 Å, lengthen by between 0.02 and 0.28 Å.", "From its element at 0 K, whatever else that would form, it costs 3.53 eV less.", "The following capture's numbers are only for information, and aren't settled, since the energy of one of its two charges isn't. At a charge of +1 the defect can capture a hole from the valence-band top, which frees 4.62 eV. The atoms then move, by 2.3 amu^½ Å in mass-weighted distance, and give 2.07 eV to phonons, so the emission peaks at 2.56 eV. Of that relaxation, 0.43 eV is the correction for the cell's size, mostly for the ions' polarisation beyond it. The motion and its forces are only those within the cell. By the forces that set off that motion, the phonons' mean energy is 62 meV, and so the Huang–Rhys factor is 33. That makes the band 0.84 eV wide at half its height in the cold, and 0.92 eV at 300 K. The two states' parabolas cross 0.79 eV up, which is the classical barrier to capture without light. Any error in HSE06's gap passes into these energies.", "No run was made at a negative charge, since the search stops where PBEsol shows no level of the defect's own for more electrons, so such a state isn't ruled out.", "At a charge of +1 the electron is loosely trapped. In our tests such ones came out up to 1.1 eV deeper than in HSE06, so that charge's energy and levels aren't settled.", "These numbers aren't settled, and are only for information. The charges that came out stable are +2, +1 and 0. With the Fermi level at the valence-band top, the formation energy came out at 0.73 eV at a charge of +1. A localised carrier's energy is from an orbital of the distorted cell without it, and moves with its band edge from r²SCAN to HSE06. Counted from the valence-band top, the runs put the level (+2/+1) at 4.62 eV and the level (+1/0) at 5.69 eV.", "O₂ is taken as no richer than at 1000 K and 1 bar, and all else is at 0 K. With the Fermi level less than 1.95 eV above the valence-band top its energy is below zero, so it would form until it had pushed the Fermi level back.", "The remaining notes are on the crystal's structure and ground state.", "The crystal lies 9 meV per atom above another structure of this formula, a measured one (COD 9000963) in space group C2/c."]}, "run_times": {"this_property": ["Our DFT code, r²SCAN single point (10 atoms, 100 k-points): 6 s on 4 vCPUs (AMD EPYC).", "Our DFT code, HSE06 single point with band energies (10 atoms, 4×4×4 k-mesh, bands at 2 k-points): 13 s on 16 vCPUs (AMD EPYC).", "Our DFT code, r²SCAN single point with band energies (10 atoms, 6×6×6 k-mesh, bands at 4 k-points): 7 s on 4 vCPUs (AMD EPYC).", "Our DFT code, r²SCAN DFPT Γ-point phonons, permittivity and Born charges with their ground state (10 atoms, 100 k-points, further k-points of its own for the field's response): 8 s on 16 vCPUs (AMD EPYC).", "pydefect, finite-size charge corrections, 11 runs: 2 to 4 s each on 4 vCPUs (AMD EPYC), summing to 32 s.", "Its runs, timed or not, include those on the perfect crystal, and any on an element, but not those behind its hull of competing phases."]}}